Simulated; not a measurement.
{"formula": "Zr2PdGa", "space_group": "P4/mmm", "property": "orbital make-up of the electronic states", "method": {"name": "r²SCAN, with Löwdin's projections of the states", "program": "our DFT code", "known_error": "In our tests on 61 crystals, our DFT code and VASP agreed within 0.05 eV on a centre and 1 point on a share nine times in ten, but another choice of orbitals often changes a share by 10 to 60% of itself, and typically moves a centre by 0.1 eV, or by 0.3 for an early metal's d and 0.7 for a metal's p."}, "notes": ["Our DFT code projects the states on free atoms' orbitals, made orthogonal by Löwdin's method, and our own script averages over energy, so counts and shares are approximate.", "A shell's centre is the mean energy of the middle 80% of its filled states, over all its element's atoms, and its marks are the means around their 10% and 90% points. Its count includes its share of the bonds, so a formally empty shell has one too.", "Energies are from the Fermi level, and states are counted down to −12 eV, or −17 for Zr 4d, Ga 4s and Ga 4p. A shell may have gaps between its marks, so its centre is a mean and needn't be a level. Weight in a distant band can pull a mark far out, and the centre too.", "Densities of states are of both spins, and are converged to about 5%, except beside narrow peaks and in dips. Those at the Fermi level are averaged over about 0.1 eV, so beside a steep edge they take in its tail.", "The rest of the states lies in shells that aren't named, such as most elements' outer s, or in no orbital, as between the atoms. Most metals' empty p shells aren't projected on, so their neighbours' counts and shares take in part of that weight."], "structure": {"cell": {"a": 4.32, "c": 3.947}, "sites": [["Zr", "2e", 0, 0.5, 0.5], ["Pd", "1a", 0, 0, 0], ["Ga", "1c", 0.5, 0.5, 0]], "relaxed_in": "r²SCAN", "starting_structure": "a calculated one from the Alexandria database"}, "values": {"filled_shells": {"Zr 4d": {"electrons_per_atom": 3.1, "centre_eV": -1.98, "lower_mark_eV": -5.0, "upper_mark_eV": -0.2}, "Pd 4d": {"electrons_per_atom": 9.2, "centre_eV": -3.67, "lower_mark_eV": -4.4, "upper_mark_eV": -2.2}, "Ga 4s": {"electrons_per_atom": 1.2, "centre_eV": -6.74, "lower_mark_eV": -7.9, "upper_mark_eV": -2.5}, "Ga 4p": {"electrons_per_atom": 2.4, "centre_eV": -2.6, "lower_mark_eV": -4.6, "upper_mark_eV": -0.7}}, "states_at_the_fermi_level_per_eV_per_atom": 0.89, "mean_states_per_eV_per_atom_in_ranges_from_the_fermi_level": {"−1.5 to 0 eV": 0.75, "−0.3 to 0 eV": 0.9, "0 to 0.3 eV": 0.91, "0 to 1.5 eV": 0.65}, "shares_at_the_fermi_level_percent": {"Zr 4d": 73, "Ga 4p": 10, "Pd 4d": 9, "Ga 4s": 1, "the rest": 8}, "states_at_the_fermi_level_per_eV_per_atom_of_its_element": {"Zr 4d": 1.3, "Pd 4d": 0.32, "Ga 4s": 0.02, "Ga 4p": 0.35}}, "ground_state": {"method": "r²SCAN", "program": "our DFT code", "energy_above_hull_meV_per_atom": 119, "magnetic_order": "none"}, "notes_on_the_results": {"notes": ["Within 1.5 eV of the Fermi level the density of states, per eV and atom and averaged over about 0.1 eV, is highest (0.97) at +0.35 eV. It stays above half of that from −2.08 to +0.88 eV, which reaches beyond those 1.5 eV. Within 1.5 eV of the Fermi level it is lowest (0.41) at +1.10 eV."]}, "run_times": {"this_property": ["Our DFT code, r²SCAN single point with density of states (4 atoms, 576 k-points, 3,825-point k-mesh for the density of states): 21 s on 4 vCPUs (Intel Xeon)."]}}